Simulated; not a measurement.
{"formula": "Cd3ZnSe4", "space_group": "P-43m", "property": "effective masses", "method": {"name": "r²SCAN+rVV10 without spin–orbit coupling or phonons, as the bare bands' conductivity masses, averaged over each edge's carriers at 300 K", "program": "The DFT code and BoltzTraP2 26.3.1", "known_error": "In our tests against HSE06 with spin–orbit coupling, r²SCAN's mean masses were 8% off for the electrons of 12 semiconductors and 13% off for the holes of nine, which were mostly too light."}, "notes": ["The distance to the next band is the least at one k-point, among the states within 0.1 eV of the edge.", "Spin–orbit coupling splits a degenerate valence top, and in our tests on nine cubic crystals made the holes' density-of-states mass 1.8 times lighter.", "The remaining notes are on the crystal's structure and ground state.", "The gap in r²SCAN+rVV10 is typically 20 to 30% too narrow, by our tests."], "values": {"electron_mass_mₑ": 0.11, "electron_density_of_states_mass_mₑ": 0.1, "effective_density_of_conduction_states_at_300_K_per_cm3": 8.4e+17, "conduction_bottom_at": "Γ", "distance_to_the_next_conduction_band_eV": 2.15, "hole_mass_mₑ": 0.8, "hole_density_of_states_mass_mₑ": 2.3, "effective_density_of_valence_states_at_300_K_per_cm3": 8.8e+19, "valence_top_at": "Γ", "distance_to_the_next_valence_band_eV": 0.0}, "structure": {"cell": {"a": 5.984}, "sites": [["Cd", "3c", 0, 0.5, 0.5], ["Zn", "1a", 0, 0, 0], ["Se", "4e", 0.2375, 0.2375, 0.2375]], "relaxed_in": "r²SCAN+rVV10", "starting_structure": "a calculated one from the Materials Project"}, "ground_state": {"method": "r²SCAN+rVV10", "program": "dft", "energy_above_hull_meV_per_atom": 9, "magnetic_order": "none"}, "notes_on_the_results": {"notes": ["Three bands meet at the valence top."]}, "run_times": {"this_property": ["r²SCAN+rVV10 single point with band energies, 2 runs (8 atoms, 54 k-points): 18 s (bands at 19 k-points) and 46 s (bands at 71 k-points) on 4 vCPUs (Intel Xeon).", "r²SCAN+rVV10 single point with band energies, 4 runs (8 atoms, 54 k-points): from 11 s (bands at 162 k-points) to 22 s (bands at 320 k-points) on 16 vCPUs (AMD EPYC), summing to 69 s.", "BoltzTraP2, band interpolation and Boltzmann transport (8 atoms, 4 bands, 428 irreducible k-points): 7 s on 4 vCPUs (Intel Xeon).", "Together these used 23 vCPU-minutes."]}}